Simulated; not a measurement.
{"formula": "BaAu2Zn3", "space_group": "C2/m", "property": "orbital make-up of the electronic states", "method": {"name": "r²SCAN, with Löwdin's projections of the states", "program": "our DFT code", "known_error": "In our tests on 61 crystals, our DFT code and VASP agreed within 0.05 eV on a centre and 1 point on a share nine times in ten, but another choice of orbitals often changes a share by 10 to 60% of itself, and typically moves a centre by 0.1 eV, or by 0.3 for an early metal's d and 0.7 for a metal's p."}, "notes": ["Our DFT code projects the states on free atoms' orbitals, made orthogonal by Löwdin's method, and our own script averages over energy, so counts and shares are approximate.", "A shell's centre is the mean energy of the middle 80% of its filled states, over all its element's atoms, and its marks are the means around their 10% and 90% points. Its count includes its share of the bonds, so a formally empty shell has one too.", "In our tests against measurement (in arXiv:1505.05245 and arXiv:2007.11150), r²SCAN put the d states of Zn and Cd 1.6 to 3.2 eV too high.", "Energies are from the Fermi level, and states are counted down to −12 eV, or −17 for Ba 5p and Zn 3d. A shell may have gaps between its marks, so its centre is a mean and needn't be a level. Weight in a distant band can pull a mark far out, and the centre too.", "Densities of states are of both spins, and are converged to about 5%, except beside narrow peaks and in dips. Those at the Fermi level are averaged over about 0.1 eV, so beside a steep edge they take in its tail.", "The empty d shell of Ba is projected on for the shares, and not for the counts.", "The d shell of Ba is wide enough to take in part of the neighbours' states, so its weight at the Fermi level can be too high.", "These states are calculated without spin–orbit coupling, which would split Au 5d and Ba 5p."], "caution": "Some of these results are doubtful; see the notes after them.", "structure": {"cell": {"a": 15.905, "b": 4.454, "c": 8.118, "beta": 114.8}, "sites": [["Ba", "4i", 0.1526, 0, 0.0844], ["Au", "4i", 0.1745, 0, 0.6364], ["Au", "4i", 0.4827, 0, 0.8136], ["Zn", "4i", 0.0092, 0, 0.3496], ["Zn", "4i", 0.3132, 0, 0.5458], ["Zn", "4i", 0.4085, 0, 0.3506]], "relaxed_in": "r²SCAN", "starting_structure": "a calculated one from the Alexandria database"}, "values": {"filled_shells": {"Ba 5p": {"electrons_per_atom": 6.0, "centre_eV": -13.94, "lower_mark_eV": -14.1, "upper_mark_eV": -13.8}, "Au 5d": {"electrons_per_atom": 9.8, "centre_eV": -4.88, "lower_mark_eV": -6.3, "upper_mark_eV": -4.0}, "Zn 3d": {"electrons_per_atom": 10.0, "centre_eV": -7.61, "lower_mark_eV": -8.1, "upper_mark_eV": -6.9}}, "states_at_the_fermi_level_per_eV_per_atom": 0.33, "mean_states_per_eV_per_atom_in_ranges_from_the_fermi_level": {"−1.5 to 0 eV": 0.33, "−0.3 to 0 eV": 0.39, "0 to 0.3 eV": 0.36, "0 to 1.5 eV": 0.44}, "shares_at_the_fermi_level_percent": {"Ba 5d": 28, "Au 5d": 5, "Zn 3d": 1, "the rest": 66}, "states_at_the_fermi_level_per_eV_per_atom_of_its_element": {"Ba 5d": 0.55, "Au 5d": 0.053, "Zn 3d": 0.005}}, "ground_state": {"method": "r²SCAN", "program": "our DFT code", "energy_above_hull_meV_per_atom": 48, "magnetic_order": "none"}, "notes_on_the_results": {"notes": ["Within 1.5 eV of the Fermi level the density of states, per eV and atom and averaged over about 0.1 eV, is highest (0.53) at +0.50 eV. Within 1.5 eV of the Fermi level it is lowest (0.27) at −0.95 eV.", "The rest of the states lies in shells that aren't named, such as most elements' outer s, or in no orbital, as between the atoms. At the Fermi level it is so large that the named shells are a poor description. Most metals' empty p shells aren't projected on, so their neighbours' counts and shares take in part of that weight.", "The remaining notes are on the crystal's structure and ground state.", "The crystal lies 48 meV per atom above another structure of this formula, one from our own calculations in space group Cmcm."]}, "run_times": {"this_property": ["Our DFT code, r²SCAN single point with density of states, 2 runs (12 atoms, 320 k-points, 2,304-point k-mesh for the density of states): 76 to 87 s each on 16 vCPUs (AMD EPYC).", "Of these, the runs added for the analysis of the shells (methods run: r²SCAN) used 20 vCPU-minutes.", "Of these, the runs added for the analysis of the Fermi level (methods run: r²SCAN) used 23 vCPU-minutes.", "A calculation may also rest on runs that weren't added for it."]}}